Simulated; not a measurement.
{"material": "amorphous SiO₂/largely crystalline HfO₂ with an oxide layer of 75% Nb and 25% Ge", "family": "dipole layers between amorphous silica and largely crystalline hafnia", "design": {"dopant": "Ge", "codopant": "Nb", "share": 75}, "added_cations_1e14_per_cm2": {"Ge": 1.81, "Nb": 5.44}, "method": "Learned potentials made this structure. NEP89 quenched the two films, and PET-MAD relaxed them, and then, with every mass set to 25 u, melted the middle of the stack at 5000 K, held it at 3200 K for 4.5 ps, cooled it to 1400 K in 9 ps and then to 100 K, and relaxed it. r²SCAN at 500 eV (PAW, Γ point, dipole correction) then relaxed it for up to 12 steps, towards 0.12 eV/Å. Atoms tagged 0 stayed where the potentials put them, and those tagged 2 moved as one body. The undoped stacks' and crystalline oxides' values were calculated beforehand in the DFT code, with the same PAW files. A threshold shift is the vacuum step of a blank, which is the same stack with a layer of HfO₂, less this stack's.", "check_against_measurements": "This method missed its check: for six elements, differences between mean shifts were 0.32 V off, where 0.25 was allowed and predicting no change gives 0.44. That supports a large change's direction, and not its size. The other quantities are unchecked. No measured shift was compared for Ge. No measured shift was compared for Nb.", "limits": "There is no silicon channel, gate metal or fixed charge, and the layer was put at the interface by hand. The potentials have no explicit long-range electrostatics. PET-MAD's energies favour large dipoles more than r²SCAN's do, so it probably exaggerates differences between layers. The slab's free faces can set its gap. The melt's height is fixed by an assumed volume for each oxide, which the added thickness mostly repeats.", "note": "This is one small glass. Its step scatters from glass to glass by 0.6 to 1.2 V, depending on the layer, so only the mean of many is a prediction. A state's shares are as the DFT code divides it among the atoms, and another division would give other shares.", "zero_of_the_shifts": "The blank only adds HfO₂ to HfO₂, which should shift nothing, yet its vacuum step lies 0.26 ± 0.05 V from that of the stack with no layer, for an unknown cause. So the zero of these shifts is unsure by about that much, and those from the blank were mostly more negative than the measured ones. This layer's mean shift is negative from the blank and positive from the stack with no layer, so the calculation doesn't show which way it moves a threshold.", "threshold_shift_of_all_cells_V": {"mean": -0.16, "standard_error": 0.061, "cells": 126, "mean_from_the_stack_with_no_layer": 0.1}, "r2SCAN": {"vacuum_step_hafnia_less_silica_eV": -1.362, "slab_gap_eV": 3.147, "highest_filled_state_shares": {"O": 0.94, "Si": 0.0, "Hf": 0.06, "Nb": 0.0, "Ge": 0.0}, "lowest_empty_state_shares": {"O": 0.33, "Si": 0.0, "Hf": 0.02, "Nb": 0.64, "Ge": 0.0}, "threshold_shift_V": 0.335, "largest_force_left_eV_per_angstrom": 0.117, "dopants": {"Ge": {"effective_coordination_number": 3.95, "oxygen_bond_angstrom": 1.742, "share_of_its_oxygens_on_Si": 0.12, "share_of_its_oxygens_on_Hf": 0.5}, "Nb": {"effective_coordination_number": 4.91, "oxygen_bond_angstrom": 1.927, "share_of_its_oxygens_on_Si": 0.2, "share_of_its_oxygens_on_Hf": 0.48}}, "Si_O_Si_bridges": 45, "oxygens_on_one_Si": 6, "O_O_bonds": 0}, "structure_from_the_learned_potentials": {"cell_angstrom": [10.5, 10.5, 30.0], "elements": "O Si O Si O O O O O O Si O Si O O O O Si O Si O O O Si O O Si O O O O Si Si Si O O Si O Si O O O O O O O Si Si Si O Si O Si Si O Si O O O O Si O Si Si O O O O O O Si O O Hf O O O O O O O Hf O O Hf O O Hf Hf Hf Hf O O O O O Hf O O O O O Hf O Hf Hf Hf O Hf O Hf Hf O O O Hf O Hf Hf O O O O Hf O O O O O O Hf O O Hf O O Hf O O Hf Hf O O O O O Nb O Nb Nb O O Nb O Nb O O Nb O Ge O Ge O O O O O O O O O", "tags": "100011000101101101011011100110011111000111001110001001111000010000000100112112122211122211122211212112212121122112112112212212222112221121122211111111111111111111111111111", "positions_angstrom": [[1.174, 2.954, 10.502], [8.499, 0.38, 6.589], [6.005, 5.307, 8.181], [9.253, 5.872, 7.124], [6.97, 2.053, 12.18], [6.94, 3.705, 10.095], [2.183, 1.842, 8.37], [8.112, 10.235, 8.032], [0.698, 2.908, 6.45], [6.269, 8.971, 9.42], [9.8, 2.844, 7.297], [9.847, 6.02, 10.86], [0.979, 1.772, 9.442], [5.594, 0.103, 7.563], [2.997, 3.679, 12.227], [8.982, 0.594, 11.109], [1.512, 9.627, 8.039], [6.516, 8.484, 10.934], [10.091, 1.973, 8.633], [9.109, 7.208, 10.007], [4.371, 4.183, 9.933], [7.318, 10.379, 5.577], [6.666, 0.998, 9.885], [4.08, 4.621, 11.485], [6.896, 9.788, 11.855], [7.854, 5.862, 6.292], [1.434, 7.113, 6.275], [0.31, 9.628, 12.331], [2.896, 8.24, 9.979], [1.994, 0.681, 6.009], [9.397, 4.352, 7.663], [9.077, 7.099, 14.762], [10.191, 10.029, 10.908], [1.482, 3.119, 12.081], [9.385, 6.218, 13.473], [5.156, 7.888, 11.505], [5.011, 2.874, 6.374], [5.503, 6.865, 6.074], [4.252, 7.87, 6.082], [7.676, 7.358, 10.799], [0.828, 9.368, 17.218], [0.9, 0.357, 10.209], [9.069, 6.907, 8.388], [4.816, 9.271, 5.366], [9.82, 8.67, 10.12], [3.408, 6.108, 11.553], [6.904, 3.63, 11.725], [2.5, 8.381, 8.43], [2.096, 2.129, 6.765], [8.59, 2.023, 6.567], [3.55, 7.723, 11.385], [5.71, 4.23, 5.793], [5.738, 3.947, 9.058], [9.614, 5.182, 12.254], [8.255, 4.317, 12.227], [7.388, 0.75, 11.324], [0.376, 4.207, 12.589], [1.685, 7.072, 7.894], [0.053, 6.23, 6.156], [9.991, 10.393, 6.283], [1.025, 9.971, 6.508], [5.538, 4.386, 12.222], [6.66, 10.376, 8.745], [6.28, 5.552, 6.58], [3.852, 8.416, 7.549], [5.303, 1.534, 5.492], [3.381, 3.003, 6.34], [5.571, 2.79, 7.919], [1.128, 8.597, 5.68], [1.459, 1.649, 12.793], [5.718, 0.02, 5.94], [2.946, 6.941, 5.589], [10.128, 6.736, 15.977], [4.598, 4.25, 19.31], [6.42, 9.292, 22.814], [2.847, 8.664, 12.499], [5.029, 9.814, 16.87], [6.418, 4.045, 22.816], [4.702, 5.463, 21.016], [8.171, 3.719, 24.626], [8.17, 8.971, 24.627], [4.668, 5.16, 23.109], [6.498, 8.378, 18.443], [1.24, 2.723, 20.83], [9.854, 6.854, 20.51], [9.919, 9.294, 22.811], [1.177, 1.277, 24.574], [8.169, 10.408, 23.101], [3.061, 6.972, 20.516], [2.933, 1.561, 20.59], [6.084, 2.74, 16.713], [9.922, 1.319, 22.62], [4.671, 1.277, 24.573], [2.916, 4.047, 22.816], [5.966, 5.701, 18.879], [9.754, 0.585, 18.765], [4.67, 10.407, 23.102], [4.515, 0.138, 20.867], [1.167, 3.717, 24.634], [4.885, 7.994, 20.539], [5.328, 7.144, 16.378], [6.419, 6.57, 22.624], [2.919, 7.823, 24.206], [8.233, 5.565, 20.962], [2.918, 2.57, 24.201], [6.55, 6.712, 20.534], [9.92, 2.573, 24.202], [1.226, 7.889, 20.715], [4.78, 9.482, 19.12], [1.165, 8.97, 24.628], [1.169, 5.158, 23.109], [1.189, 9.357, 19.248], [4.137, 1.749, 16.43], [2.922, 1.324, 22.614], [8.299, 0.18, 20.943], [1.26, 4.257, 19.486], [4.665, 3.717, 24.63], [8.195, 9.556, 19.189], [9.806, 1.714, 20.524], [9.922, 4.042, 22.815], [8.162, 1.28, 24.571], [1.014, 5.417, 21.037], [1.175, 6.53, 24.578], [1.168, 10.41, 23.101], [8.078, 5.952, 17.77], [2.924, 6.573, 22.622], [2.918, 9.298, 22.819], [9.919, 6.569, 22.624], [8.171, 6.529, 24.579], [7.943, 2.124, 17.232], [6.444, 1.726, 20.489], [6.417, 1.32, 22.615], [4.67, 8.967, 24.627], [6.42, 7.821, 24.206], [1.224, 0.166, 20.842], [6.458, 0.256, 19.121], [9.92, 7.826, 24.203], [8.036, 8.058, 20.602], [4.577, 2.767, 20.799], [6.417, 2.572, 24.199], [8.171, 5.159, 23.106], [4.669, 6.527, 24.583], [2.969, 0.43, 18.721], [1.245, 1.879, 16.822], [7.564, 7.045, 15.393], [1.36, 9.92, 14.78], [1.915, 10.275, 13.125], [9.683, 0.953, 15.679], [9.755, 2.24, 17.211], [6.348, 5.669, 16.909], [0.046, 5.781, 18.72], [2.901, 5.487, 19.148], [6.598, 8.616, 16.385], [2.882, 2.978, 18.782], [10.15, 9.71, 15.881], [6.176, 1.626, 14.989], [6.211, 9.423, 14.704], [4.96, 0.303, 15.092], [8.121, 2.711, 20.634], [9.668, 5.591, 17.212], [10.187, 3.086, 18.913], [2.773, 1.714, 17.497], [5.94, 2.791, 18.748], [9.393, 8.655, 14.471], [8.338, 9.342, 16.921], [3.755, 0.4, 13.719], [2.983, 8.413, 18.988], [9.925, 4.01, 16.501], [4.854, 4.389, 17.141], [6.979, 4.292, 15.83], [9.907, 8.403, 19.127]]}, "structure_after_r2SCAN": {"cell_angstrom": [10.5, 10.5, 30.0], "elements": "O Si O Si O O O O O O Si O Si O O O O Si O Si O O O Si O O Si O O O O Si Si Si O O Si O Si O O O O O O O Si Si Si O Si O Si Si O Si O O O O Si O Si Si O O O O O O Si O O Hf O O O O O O O Hf O O Hf O O Hf Hf Hf Hf O O O O O Hf O O O O O Hf O Hf Hf Hf O Hf O Hf Hf O O O Hf O Hf Hf O O O O Hf O O O O O O Hf O O Hf O O Hf O O Hf Hf O O O O O Nb O Nb Nb O O Nb O Nb O O Nb O Ge O Ge O O O O O O O O O", "tags": "100011000101101101011011100110011111000111001110001001111000010000000100112112122211122211122211212112212121122112112112212212222112221121122211111111111111111111111111111", "positions_angstrom": [[1.184, 2.916, 10.533], [8.499, 0.38, 6.589], [6.005, 5.307, 8.181], [9.253, 5.872, 7.124], [7.04, 2.058, 12.174], [6.952, 3.707, 10.086], [2.183, 1.842, 8.37], [8.112, 10.235, 8.032], [0.698, 2.908, 6.45], [6.274, 8.974, 9.417], [9.8, 2.844, 7.297], [9.878, 6.022, 10.902], [0.98, 1.759, 9.447], [5.594, 0.103, 7.563], [3.027, 3.679, 12.223], [9.031, 0.559, 11.132], [1.512, 9.627, 8.039], [6.543, 8.485, 10.926], [10.091, 1.973, 8.633], [9.147, 7.198, 10.02], [4.383, 4.175, 9.939], [7.318, 10.379, 5.577], [6.7, 0.991, 9.891], [4.112, 4.62, 11.49], [6.926, 9.784, 11.851], [7.854, 5.862, 6.292], [1.434, 7.113, 6.275], [0.398, 9.651, 12.384], [2.911, 8.228, 9.976], [1.994, 0.681, 6.009], [9.397, 4.352, 7.663], [9.243, 7.039, 14.889], [10.257, 10.01, 10.955], [1.522, 3.095, 12.104], [9.476, 6.178, 13.561], [5.186, 7.883, 11.49], [5.011, 2.874, 6.374], [5.503, 6.865, 6.074], [4.252, 7.87, 6.082], [7.706, 7.363, 10.783], [1.008, 9.33, 17.384], [0.931, 0.342, 10.21], [9.069, 6.907, 8.388], [4.816, 9.271, 5.366], [9.888, 8.642, 10.17], [3.45, 6.108, 11.558], [6.944, 3.632, 11.716], [2.5, 8.381, 8.43], [2.096, 2.129, 6.765], [8.59, 2.023, 6.567], [3.584, 7.72, 11.379], [5.71, 4.23, 5.793], [5.738, 3.947, 9.058], [9.657, 5.178, 12.298], [8.273, 4.352, 12.233], [7.437, 0.742, 11.322], [0.404, 4.174, 12.614], [1.685, 7.072, 7.894], [0.053, 6.23, 6.156], [9.991, 10.393, 6.283], [1.025, 9.971, 6.508], [5.571, 4.373, 12.221], [6.66, 10.376, 8.745], [6.28, 5.552, 6.58], [3.852, 8.416, 7.549], [5.303, 1.534, 5.492], [3.381, 3.003, 6.34], [5.571, 2.79, 7.919], [1.128, 8.597, 5.68], [1.564, 1.64, 12.852], [5.718, 0.02, 5.94], [2.946, 6.941, 5.589], [10.319, 6.635, 16.072], [4.797, 4.257, 19.476], [6.614, 9.337, 22.999], [2.905, 8.67, 12.499], [5.225, 9.821, 17.038], [6.611, 4.09, 23.001], [4.901, 5.492, 21.192], [8.364, 3.764, 24.812], [8.364, 9.016, 24.812], [4.862, 5.204, 23.294], [6.686, 8.38, 18.596], [1.439, 2.75, 21.022], [10.051, 6.866, 20.685], [10.112, 9.338, 22.996], [1.37, 1.322, 24.759], [8.362, 10.453, 23.286], [3.265, 6.984, 20.694], [3.123, 1.584, 20.775], [6.284, 2.719, 16.882], [10.116, 1.364, 22.805], [4.864, 1.322, 24.758], [3.11, 4.091, 23.001], [6.176, 5.693, 19.062], [9.939, 0.584, 18.942], [4.864, 10.452, 23.287], [4.706, 0.166, 21.049], [1.361, 3.762, 24.819], [5.094, 8.019, 20.719], [5.514, 7.134, 16.543], [6.613, 6.614, 22.81], [3.112, 7.868, 24.391], [8.43, 5.594, 21.147], [3.112, 2.615, 24.386], [6.745, 6.721, 20.718], [10.113, 2.618, 24.387], [1.427, 7.904, 20.891], [4.972, 9.489, 19.303], [1.358, 9.015, 24.813], [1.363, 5.203, 23.294], [1.387, 9.357, 19.425], [4.311, 1.729, 16.624], [3.115, 1.368, 22.799], [8.502, 0.196, 21.118], [1.441, 4.266, 19.664], [4.858, 3.762, 24.815], [8.384, 9.556, 19.354], [9.994, 1.726, 20.706], [10.116, 4.087, 23.0], [8.356, 1.325, 24.756], [1.188, 5.431, 21.21], [1.369, 6.575, 24.763], [1.362, 10.454, 23.286], [8.287, 5.964, 17.979], [3.117, 6.618, 22.807], [3.111, 9.342, 23.004], [10.112, 6.614, 22.809], [8.365, 6.574, 24.765], [8.111, 2.018, 17.398], [6.631, 1.732, 20.669], [6.611, 1.365, 22.8], [4.864, 9.012, 24.812], [6.614, 7.866, 24.391], [1.412, 0.182, 21.022], [6.647, 0.244, 19.318], [10.113, 7.87, 24.388], [8.216, 8.073, 20.765], [4.76, 2.796, 20.985], [6.611, 2.617, 24.384], [8.365, 5.204, 23.292], [4.863, 6.571, 24.769], [3.136, 0.425, 18.913], [1.416, 1.842, 17.015], [7.751, 7.001, 15.576], [1.467, 9.853, 14.85], [2.012, 10.262, 13.205], [9.878, 0.897, 15.859], [9.93, 2.193, 17.396], [6.561, 5.668, 17.093], [0.255, 5.781, 18.862], [3.096, 5.483, 19.352], [6.769, 8.605, 16.542], [3.068, 2.98, 18.947], [10.327, 9.651, 16.036], [6.297, 1.64, 15.119], [6.392, 9.432, 14.872], [5.106, 0.296, 15.246], [8.306, 2.721, 20.813], [9.85, 5.566, 17.371], [10.374, 3.077, 19.089], [2.95, 1.706, 17.686], [6.126, 2.768, 18.921], [9.57, 8.595, 14.616], [8.537, 9.287, 17.083], [3.869, 0.316, 13.897], [3.186, 8.405, 19.17], [10.058, 3.964, 16.693], [5.068, 4.386, 17.32], [7.214, 4.279, 16.045], [10.101, 8.406, 19.318]]}, "run_times": ["melt and quench of 2 cells with the learned potential PET-MAD, 64 runs (171 atoms): 3,231 to 6,951 s each on 4 vCPUs (AMD EPYC).", "r²SCAN relaxation, 127 runs (171 atoms): 97 to 907 s each on 16 vCPUs (AMD EPYC, Intel Xeon).", "HSE06 single point, 4 runs (171 atoms): 388 to 1,281 s each on 16 vCPUs (AMD EPYC, Intel Xeon)."]}